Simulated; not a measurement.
{"material": "amorphous Sr₀.₉Hf₀.₁O₁.₁ on monolayer WS₂", "family": "amorphous insulators on monolayer channels", "design": {"channel": "WS2", "host": "Sr", "guest": "Hf", "share": 0.1, "nitrogen": 0}, "what": "one cell of amorphous Sr₀.₉Hf₀.₁O₁.₁", "formula": "Hf5Sr43O53", "method": "Quenched from the melt with the learned potential PET-MAD, which also gave the vibrations, and relaxed with its cell in r²SCAN (our DFT code). The gap with vibrations is from one snapshot, so its difference from the gap at rest is noisy. A gap is at Γ. It passes over one filled level for every 20 anions, and up to as many empty ones that are spread over fewer than ten atoms. Our DFT code is version 0.2.0, and VASP is version 6.6.1, in our patched build r10. PET-MAD gives forces in two ways, as the gradient of its energy and by a quicker direct prediction, which needn't agree with it. This cell was quenched with the gradient, and the glasses in the method's own check against measurements with the direct forces. The optical permittivity is from r²SCAN in VASP.", "check_against_measurements": {"summary": "This method failed its check, against 20 barriers for holes by photoemission on MoS₂ and WS₂ of one or more layers. A change of insulator was 1.31 eV off (root mean square), where 0.5 was allowed and predicting no change gives 1.28. The values were 1.0 eV off, and the worst, one each of TiO₂ and ZnO, 2.5 eV. Three changes of channel on silica were 0.95 eV off, against 0.57. Six conduction edges by internal photoemission were from 0.4 eV too low to 1.4 eV too high. These figures are from before hydrogen was tethered to the anions in the melt. The channel's gap, which the barrier for electrons subtracts, is unchecked, as are the density, the permittivity and the bonds.", "properties": {}}, "caveats": ["By our own rule, a cell is partly crystallised if its cations' strongest Bragg peak is over half a perfect crystal's. Glassy ones have 0.15 to 0.4 of it, and some lie between.", "The hybrid's gaps of these glasses can miss those of real films by about 2 eV either way. Silica's is 9.9 eV against a measured 8.9 (Afanas'ev and Stesmans, 2000)."], "quench_ps": 14.1, "partly_crystallised": false, "density_g_cm3": 4.638, "optical_permittivity_zz": 3.305, "gap_ev": {"r2scan": 2.673, "hse06": 3.607, "dielectric_dependent_pbe0": 4.769, "dielectric_dependent_pbe0_with_vibrations": 4.64}, "cations": {"Hf": {"anions_around": 4.8, "median_bond_angstrom": 2.046}, "Sr": {"anions_around": 5.116, "median_bond_angstrom": 2.504}}, "largest_force_left_ev_angstrom": 0.027, "structure_from_learned_potential": {"lattice_angstrom": [[12.556, 0.0, 0.0], [0.0, 12.556, 0.0], [0.0, 0.0, 12.556]], "sites_fractional": [["O", 0.9866, 0.7899, 0.7401], ["Sr", 0.4559, 0.6869, 0.3956], ["Sr", 0.625, 0.6838, 0.606], ["Sr", 0.4237, 0.8919, 0.6206], ["Sr", 0.3163, 0.6581, 0.7538], ["O", 0.8103, 0.6079, 0.2075], ["Sr", 0.1379, 0.0533, 0.5701], ["Sr", 0.9382, 0.8035, 0.5487], ["Hf", 0.0096, 0.3627, 0.4921], ["Sr", 0.7186, 0.7967, 0.0905], ["O", 0.1461, 0.3112, 0.8535], ["O", 0.9338, 0.3848, 0.0511], ["Sr", 0.8136, 0.2203, 0.408], ["Sr", 0.302, 0.3332, 0.3753], ["O", 0.1646, 0.4176, 0.49], ["O", 0.7448, 0.1555, 0.5708], ["O", 0.8366, 0.994, 0.7419], ["O", 0.7114, 0.2918, 0.2669], ["Sr", 0.4083, 0.2343, 0.8734], ["O", 0.6137, 0.3988, 0.6071], ["Sr", 0.6042, 0.3849, 0.4102], ["Hf", 0.9645, 0.9264, 0.8128], ["O", 0.3672, 0.4056, 0.7819], ["O", 0.5647, 0.7717, 0.2327], ["O", 0.2946, 0.8943, 0.1382], ["Sr", 0.8217, 0.5739, 0.4141], ["O", 0.4984, 0.4308, 0.2574], ["Sr", 0.3529, 0.4819, 0.1622], ["O", 0.9036, 0.5788, 0.8614], ["Sr", 0.2527, 0.4492, 0.9338], ["O", 0.9074, 0.098, 0.2894], ["O", 0.0238, 0.2087, 0.5172], ["Sr", 0.8993, 0.166, 0.6771], ["O", 0.051, 0.0484, 0.744], ["Sr", 0.6966, 0.9939, 0.8829], ["O", 0.8143, 0.9102, 0.4545], ["O", 0.5862, 0.9058, 0.0063], ["Sr", 0.7847, 0.4402, 0.6612], ["Sr", 0.2584, 0.7105, 0.1257], ["Sr", 0.7802, 0.7231, 0.8163], ["O", 0.8568, 0.8726, 0.9342], ["Sr", 0.4533, 0.482, 0.6329], ["Sr", 0.58, 0.2147, 0.6317], ["O", 0.3068, 0.9874, 0.492], ["Sr", 0.5188, 0.7736, 0.882], ["O", 0.3406, 0.6332, 0.5587], ["Hf", 0.9233, 0.9522, 0.3398], ["O", 0.0828, 0.6326, 0.1], ["O", 0.6627, 0.6481, 0.9726], ["Hf", 0.4201, 0.0918, 0.4338], ["O", 0.5535, 0.8193, 0.4995], ["O", 0.5033, 0.0338, 0.3149], ["Sr", 0.2701, 0.1943, 0.121], ["O", 0.8313, 0.8763, 0.2284], ["O", 0.0437, 0.9462, 0.4534], ["O", 0.822, 0.3029, 0.799], ["O", 0.6232, 0.5815, 0.4171], ["O", 0.0721, 0.1421, 0.1077], ["O", 0.2925, 0.1103, 0.948], ["Sr", 0.2686, 0.9288, 0.9431], ["O", 0.5986, 0.1848, 0.8321], ["O", 0.5112, 0.0506, 0.5615], ["O", 0.6373, 0.8431, 0.7453], ["Sr", 0.6466, 0.8944, 0.3544], ["O", 0.2974, 0.6298, 0.2894], ["Sr", 0.6201, 0.5903, 0.2228], ["Sr", 0.5254, 0.5113, 0.9165], ["Sr", 0.8627, 0.24, 0.1466], ["Sr", 0.8034, 0.523, 0.0293], ["O", 0.7771, 0.1495, 0.9954], ["Sr", 0.9791, 0.3984, 0.8678], ["Sr", 0.0827, 0.1831, 0.2965], ["O", 0.513, 0.6139, 0.7546], ["Sr", 0.1899, 0.6054, 0.4409], ["O", 0.662, 0.3782, 0.9926], ["Sr", 0.2151, 0.9408, 0.3141], ["O", 0.9972, 0.4088, 0.6532], ["O", 0.4486, 0.2498, 0.4666], ["Sr", 0.1902, 0.3923, 0.6915], ["Sr", 0.5673, 0.2931, 0.1475], ["O", 0.0004, 0.6617, 0.4289], ["Sr", 0.9666, 0.976, 0.0873], ["O", 0.8501, 0.4002, 0.488], ["Sr", 0.9685, 0.7165, 0.2341], ["O", 0.3514, 0.8357, 0.7983], ["O", 0.0748, 0.9206, 0.9345], ["Sr", 0.0479, 0.6907, 0.9221], ["O", 0.2774, 0.1426, 0.3326], ["Sr", 0.05, 0.4516, 0.1825], ["O", 0.8141, 0.6422, 0.6189], ["O", 0.3658, 0.6003, 0.9964], ["O", 0.9901, 0.342, 0.3307], ["Sr", 0.1105, 0.1409, 0.9122], ["Sr", 0.6956, 0.9679, 0.6022], ["Hf", 0.7161, 0.2589, 0.9044], ["O", 0.2143, 0.3586, 0.2052], ["O", 0.0448, 0.8962, 0.2427], ["Sr", 0.4767, 0.9262, 0.156], ["O", 0.15, 0.5634, 0.8021], ["O", 0.3996, 0.33, 0.0357], ["Sr", 0.9958, 0.5983, 0.6837]]}, "structure_after_r2scan": {"lattice_angstrom": [[12.505, -0.081, 0.2], [-0.081, 12.835, 0.051], [0.2, 0.051, 12.29]], "sites_fractional": [["O", 0.9938, 0.7892, 0.7446], ["Sr", 0.4514, 0.6891, 0.4041], ["Sr", 0.629, 0.698, 0.6101], ["Sr", 0.4137, 0.8966, 0.6266], ["Sr", 0.3203, 0.6483, 0.7653], ["O", 0.805, 0.6157, 0.2109], ["Sr", 0.1374, 0.0642, 0.5662], ["Sr", 0.9416, 0.8098, 0.5521], ["Hf", 0.0076, 0.3651, 0.4889], ["Sr", 0.7199, 0.7902, 0.0948], ["O", 0.1515, 0.3099, 0.8394], ["O", 0.9437, 0.3941, 0.0496], ["Sr", 0.8138, 0.2254, 0.4069], ["Sr", 0.3106, 0.3336, 0.3682], ["O", 0.1635, 0.4151, 0.4743], ["O", 0.7437, 0.1474, 0.5689], ["O", 0.8385, 0.9842, 0.7394], ["O", 0.7135, 0.296, 0.2641], ["Sr", 0.4107, 0.2387, 0.8643], ["O", 0.6186, 0.3872, 0.6126], ["Sr", 0.6088, 0.3839, 0.4115], ["Hf", 0.966, 0.9237, 0.815], ["O", 0.3718, 0.4133, 0.7786], ["O", 0.5616, 0.7695, 0.24], ["O", 0.2942, 0.889, 0.1384], ["Sr", 0.8188, 0.5814, 0.4212], ["O", 0.4957, 0.4227, 0.2617], ["Sr", 0.3604, 0.4821, 0.1569], ["O", 0.9012, 0.5769, 0.8612], ["Sr", 0.2508, 0.4402, 0.9346], ["O", 0.9025, 0.0992, 0.2899], ["O", 0.0187, 0.2146, 0.517], ["Sr", 0.8967, 0.1568, 0.676], ["O", 0.0504, 0.0469, 0.7412], ["Sr", 0.6963, 0.9876, 0.8859], ["O", 0.8092, 0.9012, 0.4589], ["O", 0.5874, 0.8949, 0.0103], ["Sr", 0.7852, 0.4429, 0.6662], ["Sr", 0.2648, 0.7071, 0.1212], ["Sr", 0.7805, 0.72, 0.8206], ["O", 0.8552, 0.8678, 0.9375], ["Sr", 0.4667, 0.4871, 0.6257], ["Sr", 0.5796, 0.2091, 0.6317], ["O", 0.3026, 0.9867, 0.4899], ["Sr", 0.5165, 0.7646, 0.8905], ["O", 0.3279, 0.6158, 0.5645], ["Hf", 0.9165, 0.9564, 0.3413], ["O", 0.0857, 0.6379, 0.1062], ["O", 0.6598, 0.6396, 0.9803], ["Hf", 0.4177, 0.0923, 0.4329], ["O", 0.5427, 0.8223, 0.5045], ["O", 0.5058, 0.0364, 0.313], ["Sr", 0.269, 0.1992, 0.1167], ["O", 0.8231, 0.8839, 0.2293], ["O", 0.0373, 0.9588, 0.4533], ["O", 0.8278, 0.2989, 0.7949], ["O", 0.6132, 0.5793, 0.4292], ["O", 0.0701, 0.1494, 0.1056], ["O", 0.2947, 0.1134, 0.9426], ["Sr", 0.2642, 0.9329, 0.946], ["O", 0.6023, 0.1774, 0.8352], ["O", 0.5035, 0.0509, 0.5639], ["O", 0.639, 0.8404, 0.7516], ["Sr", 0.6436, 0.8972, 0.3547], ["O", 0.307, 0.6251, 0.2853], ["Sr", 0.6147, 0.5911, 0.2284], ["Sr", 0.5273, 0.502, 0.912], ["Sr", 0.8732, 0.2461, 0.1438], ["Sr", 0.8019, 0.5175, 0.0333], ["O", 0.7867, 0.147, 0.9941], ["Sr", 0.985, 0.4007, 0.8593], ["Sr", 0.0803, 0.1832, 0.2995], ["O", 0.5217, 0.6134, 0.7527], ["Sr", 0.1884, 0.6005, 0.4355], ["O", 0.668, 0.3697, 0.9905], ["Sr", 0.2086, 0.9449, 0.3112], ["O", 0.001, 0.421, 0.647], ["O", 0.4478, 0.2459, 0.4665], ["Sr", 0.1981, 0.4068, 0.6798], ["Sr", 0.5676, 0.2874, 0.1503], ["O", 0.0019, 0.6674, 0.4288], ["Sr", 0.9539, 0.987, 0.0875], ["O", 0.8486, 0.4062, 0.486], ["Sr", 0.9664, 0.7244, 0.2339], ["O", 0.3489, 0.8264, 0.8086], ["O", 0.0711, 0.9343, 0.9375], ["Sr", 0.0472, 0.6837, 0.9233], ["O", 0.2777, 0.1444, 0.3294], ["Sr", 0.054, 0.4568, 0.1859], ["O", 0.8163, 0.646, 0.6212], ["O", 0.3664, 0.595, 0.9863], ["O", 0.9861, 0.3377, 0.3251], ["Sr", 0.1112, 0.1424, 0.9055], ["Sr", 0.6918, 0.9674, 0.6053], ["Hf", 0.7207, 0.2516, 0.9034], ["O", 0.2179, 0.3635, 0.196], ["O", 0.0371, 0.9026, 0.2414], ["Sr", 0.476, 0.9221, 0.1601], ["O", 0.1467, 0.5576, 0.8077], ["O", 0.4057, 0.3317, 0.029], ["Sr", 0.9984, 0.6037, 0.6802]]}, "run_times": ["r²SCAN and HSE06 on the channel in our DFT code, 2 runs (3 to 12 atoms): 22 to 28 s each on 16 vCPUs (AMD EPYC, Intel Xeon).", "melt and quench of the film with PET-MAD, 16 runs (121 atoms): 1,746 to 2,391 s each on 4 vCPUs (AMD EPYC).", "relaxation of the sheet on the film with PET-MAD and D3, 16 runs (157 atoms): 181 to 822 s each on 4 vCPUs (AMD EPYC, Intel Xeon).", "r²SCAN+rVV10 relaxation of the stack in our DFT code, 16 runs (157 atoms): 100 to 412 s each on 16 vCPUs (AMD EPYC, Intel Xeon).", "melt, quench and vibrations of the glass with PET-MAD, on its energy's gradient, 6 runs (101 atoms): 2,494 to 2,676 s each on 4 vCPUs (AMD EPYC).", "r²SCAN relaxation of the glass in our DFT code, 6 runs (101 atoms): 129 to 634 s each on 16 vCPUs (AMD EPYC, Intel Xeon).", "levels of the glass in our DFT code, once with HSE06 and twice with dielectric-dependent PBE0, 6 runs (101 atoms): 382 to 730 s each on 16 vCPUs (AMD EPYC, Intel Xeon)."]}